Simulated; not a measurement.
{"formula": "Sc4Co2Au", "space_group": "R-3m", "property": "altermagnetism and spin splitting", "method": {"name": "r²SCAN", "program": "dft", "known_error": "Its classing of a given order agreed with a second analysis for all 137 antiferromagnets in our tests, so it is as sure as the calculated order and structure."}, "notes": ["The values leave out spin–orbit coupling.", "The remaining notes are on the crystal's structure and ground state.", "r²SCAN puts the magnetic metals Cr, Fe and Co too low in energy beside many of their compounds, so one that has been made can seem unstable, most of all where that element is among its competing phases.", "r²SCAN can give a metal moments that are too large, or that the real one lacks, and can choose the wrong order."], "caution": "The crystal's structure or ground state is in some doubt; see the notes after the results.", "structure": {"cell": {"a": 4.518, "c": 21.713}, "sites": [["Sc", "6c", 0, 0, 0.1315], ["Sc", "6c", 0, 0, 0.3838], ["Co", "6c", 0, 0, 0.2539], ["Au", "3a", 0, 0, 0]], "relaxed_in": "r²SCAN", "starting_structure": "a guess, made by putting other elements into a known structure and scaling its cell"}, "values": {"is_altermagnet": false, "largest_spin_moment_within_a_sphere_μB": 1.08}, "ground_state": {"method": "r²SCAN", "program": "dft", "energy_above_hull_meV_per_atom": 156, "magnetic_order": "antiferromagnetic"}, "notes_on_the_results": {"notes": ["In the calculated order, spins are opposed in 2/3 of the Co–Co pairs at 4.32 Å and in 2/3 at 4.52 Å. The real crystal's pattern can be another.", "It isn't an altermagnet, since a translation takes one spin's atoms to the other's, which makes the two spins' bands the same at every k-point. None of the orders that were searched is one.", "The remaining notes are on the crystal's structure and ground state.", "In its magnetic order, a distortion strains the crystal by up to 0.4% and shifts atoms by up to 0.02 Å, which is averaged out in the structure that is given."]}}